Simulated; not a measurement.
{"formula": "Ag2MnCl6", "space_group": "P2_1/c", "property": "magnetic ground state among collinear orders", "method": {"name": "r²SCAN+U (U = 1.7 eV on Mn)", "program": "dft", "known_error": "On oxides and halides with a U in our tests, it told rightly whether a magnet has a net moment or is an antiferromagnet in 158 of 184, missed measured ordered moments by 0.3 μB on average, and gave an order to 10 of 11 that really have none. Its competing phases and elements may have used any of our builds. Put on one zero, their energies agreed within 0.13 meV per atom in nine of ten, but about one magnetic run in fifty ended in another state."}, "notes": ["The moments are spins alone, and a site's is that within a sphere whose radius is about 0.4 of its atom's shortest bond.", "A label such as Cl2 counts that element's sites, in the structure's order.", "The polarisation is averaged over about 0.1 eV.", "Moments that are too large can reverse the polarisation's sign, as they do in iron.", "With a U, an order of the d orbitals can distort a crystal far more than it really does."], "caution": "Some of these results are doubtful; see the notes after them.", "values": {"magnetic_order": "ferromagnetic", "kind_of_order_is_decided_in_this_method": false, "net_moment_μB_per_formula_unit": 3.01, "magnetisation_T": 0.16, "site_moments_μB": {"Ag": -0.23, "Mn": 3.85, "Cl2": -0.11, "Cl3": -0.09, "Cl1": -0.11}, "spin_polarisation_at_fermi_level_percent": 65, "list_of_orders_from_another_structure_or_filling": [{"order": "parallel spins on Mn with Ag opposed", "energy_meV_per_magnetic_atom": 0}, {"order": "spins opposed in none of the Mn–Mn pairs at 6.10 Å, all at 6.35 Å and half at 7.11 Å", "energy_meV_per_magnetic_atom": 27}, {"order": "spins opposed in all of the Mn–Mn pairs at 6.10 Å, none at 6.35 Å and half at 7.11 Å", "energy_meV_per_magnetic_atom": 45}, {"order": "spins opposed in all of the Mn–Mn pairs at 6.10 Å, all at 6.35 Å and half at 7.11 Å", "energy_meV_per_magnetic_atom": 48}]}, "structure": {"cell": {"a": 6.427, "b": 6.102, "c": 12.417, "beta": 116.1}, "sites": [["Ag", "4e", 0.3217, 0.0056, 0.8179], ["Mn", "2a", 0, 0, 0], ["Cl", "4e", 0.0145, 0.2278, 0.8528], ["Cl", "4e", 0.277, 0.7238, 0.4854], ["Cl", "4e", 0.3416, 0.2267, 0.168]], "relaxed_in": "r²SCAN+U (U = 1.7 eV on Mn)", "starting_structure": "a calculated one from the Alexandria database"}, "ground_state": {"method": "r²SCAN+U", "program": "dft", "energy_above_hull_meV_per_atom": 18}, "notes_on_the_results": {"notes": ["Opposed spins lay about as low or lower in the rougher runs, and that order may not have been relaxed in the structure by which parallel spins then gained, so the kind of order isn't decided.", "By their coarse meshes of k-points, the list's energies can be several meV off.", "The runs in the list of orders had another structure, spin state or filling of the orbitals than the ground state, so their energies don't measure the coupling of its spins.", "The crystal's relaxation began in space group Pnnm with 18 atoms in the primitive cell, and didn't keep that symmetry.", "This is the lowest state found from 15 collinear starts. The list's distances and energies, per Mn, are from rougher runs with fewer k-points, on the structure to which parallel spins first relaxed. With the two compared states relaxed and with the full k-points, the best other state (spins opposed in none of the pairs at 6.10 Å, none at 6.35 Å and all at 7.11 Å) lies 17.8 meV per Mn higher. The list leaves out further states, from +50 up.", "Parallel spins gain 51 meV per Mn by a distortion that changes the crystal's symmetry, to which an opposed order led, and the comparison allows for that.", "The electrons with a U may settle in several states, and this is the lowest that a search found in this cell. The orbitals with a U have less symmetry than the starting structure, and the atoms were free to follow.", "The minority spin has a gap of 2.73 eV, with the Fermi level within 0.05 eV of its lower edge.", "The crystal comes out as a metal with its U, which suits insulators: a U favours moments, and an order of charges or orbitals that would open a gap can be missed."]}}